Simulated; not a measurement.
{"material": "amorphous Ge₂Sb₂Te₅", "nominal_atomic_percent": {"Ge": 22.22, "Sb": 22.22, "Te": 55.56}, "how_its_cells_were_made": "A learned potential (a NEP) cooled 6 melts of about 99 atoms (starting temperature 1200 K) at 0.7 to 2.1 K/ps, under 0.3 GPa, and another, PET-MAD, annealed them. VASP, in r²SCAN+rVV10 without spin, then relaxed each glass's atoms and volume at 0 K. The melts were cooled under a load, which was chosen to bring six trial glasses near their measured densities. So fast a quench leaves more disorder than a real glass has, and the composition may really crystallise or unmix.", "remarks": ["Some of these results are doubtful; see the notes after them."], "cell": "Number 4 of 5. One cell's values scatter about the glass's.", "atoms_in_the_cell": {"Ge": 22, "Sb": 22, "Te": 55}, "structure": {"method": "A learned potential's quench, last relaxed in r²SCAN+rVV10 by our DFT code.", "cubic_cell_side_angstrom": 14.916, "positions_angstrom": {"Ge": [[9.7, 14.31, 0.89], [10.89, 3.12, 3.04], [7.5, 7.98, 6.59], [11.38, 10.15, 8.18], [13.46, 6.04, 1.32], [14.35, 4.16, 10.27], [3.28, 8.6, 9.77], [12.59, 12.4, 0.89], [3.66, 3.36, 1.19], [7.57, 1.06, 10.7], [2.32, 6.54, 2.06], [9.3, 8.46, 4.84], [8.59, 3.18, 13.52], [1.32, 5.19, 13.77], [5.45, 10.33, 11.64], [12.52, 6.05, 4.43], [11.94, 5.72, 12.61], [5.6, 1.39, 2.6], [0.34, 5.09, 2.81], [10.43, 14.49, 8.07], [12.66, 14.04, 4.41], [8.66, 10.78, 14.5]], "Sb": [[14.49, 2.69, 4.46], [9.43, 12.04, 8.68], [14.91, 9.66, 3.98], [3.13, 12.51, 4.63], [6.17, 7.22, 2.69], [1.56, 1.5, 12.25], [1.18, 11.09, 14.86], [7.76, 7.26, 12.73], [2.5, 12.42, 10.91], [10.2, 5.82, 8.38], [6.95, 9.39, 8.83], [5.01, 12.95, 12.32], [4.14, 5.62, 7.65], [14.71, 2.25, 8.13], [6.95, 14.25, 6.0], [14.43, 12.52, 7.56], [5.54, 10.99, 3.89], [11.18, 2.48, 10.46], [12.43, 12.25, 11.77], [9.71, 6.94, 1.18], [2.14, 14.76, 0.57], [3.64, 1.83, 6.42]], "Te": [[14.46, 7.1, 14.02], [12.52, 11.47, 5.86], [5.48, 7.09, 9.93], [2.45, 9.17, 2.42], [7.4, 11.4, 5.99], [12.88, 1.33, 2.56], [9.63, 11.72, 11.43], [5.19, 8.26, 5.24], [12.69, 3.5, 6.5], [0.58, 13.22, 12.92], [0.11, 14.91, 5.88], [7.33, 5.44, 14.88], [6.34, 13.84, 9.95], [3.98, 1.21, 13.78], [3.57, 6.15, 14.63], [12.21, 8.09, 2.45], [13.21, 6.52, 10.28], [10.4, 0.19, 5.54], [0.89, 3.3, 0.61], [7.56, 13.38, 14.61], [6.64, 13.79, 3.23], [13.27, 2.93, 12.41], [1.62, 4.03, 6.54], [9.63, 8.27, 9.74], [3.65, 12.36, 0.69], [1.75, 6.87, 8.55], [2.85, 9.55, 12.22], [2.1, 0.28, 9.78], [4.0, 5.11, 3.51], [6.09, 2.41, 5.07], [14.87, 12.54, 2.16], [13.43, 10.26, 9.96], [1.98, 4.32, 11.33], [4.14, 10.7, 8.48], [2.88, 1.15, 3.02], [11.95, 14.48, 14.36], [6.34, 2.94, 11.96], [0.09, 6.98, 5.05], [8.37, 9.51, 2.05], [12.74, 14.68, 9.3], [9.6, 4.74, 11.42], [10.66, 12.5, 2.63], [8.48, 5.97, 3.79], [8.9, 1.72, 1.75], [4.61, 3.05, 8.83], [7.63, 5.42, 7.27], [4.23, 13.69, 6.96], [11.49, 4.41, 0.63], [6.32, 9.48, 14.03], [9.76, 0.65, 12.1], [11.39, 7.55, 6.39], [1.66, 10.56, 6.16], [10.36, 8.13, 13.39], [8.76, 1.7, 8.43], [12.81, 10.46, 14.09]]}}, "density": {"method": "The volume that VASP's r²SCAN+rVV10 gave after the learned potential's quench.", "known_error": "It was about 4% under the measured density in 32 chalcogenide glasses and films.", "g_per_cm3": 5.65}, "thermal_conductivity": {"method": "Calculated by the harmonic theory of Allen and Feldman, in r²SCAN+rVV10 without spin, by our plane-wave PAW DFT code. That relaxed the cell's atoms again at its volume, to 0.003 eV/Å, and found its force constants by perturbation theory, at 300 eV and Γ. They were interpolated to 4×4×4 wavevectors. The long-ranged forces of the Born charges are left out in this cell, where the filled and empty levels at that k-point, which may be a defect's, lie within 0.5 eV, and the levels there are smeared by 0.05 eV. A mode's diffusivity sums its couplings to the others by the heat flux, and we gave that sum's delta function a Gaussian's standard deviation of 0.29 meV, which is four spacings of the lower half of the modes. The modes have Bose–Einstein statistics, and the structure is frozen at every temperature. Anharmonicity, the long free paths of sound waves, any electrons' heat and a film's interfaces are left out.", "known_error": "It usually reads low, and it failed its check on changes. For about 35 chalcogenide glasses and films at room temperature, it gave a median of about 0.75 of the measured value, and 0.6 to 1.15 for eight in ten. Most bulk selenides read about 0.7, as did Ge₂Sb₂Te₅, the best-measured film, while one laboratory's films and two Te-rich glasses mostly read high. It followed the changes among bulk Ge–Ga–Se glasses, but among like tellurides it did worse than assuming none. Other temperatures are unchecked, and many such glasses soften or crystallise below 600 K.", "at_300_k_w_per_m_k": 0.156, "along_x_y_and_z_at_300_k_w_per_m_k": [0.138, 0.168, 0.161], "by_temperature_w_per_m_k": {"100 K": 0.146, "150 K": 0.152, "200 K": 0.154, "250 K": 0.155, "300 K": 0.156, "400 K": 0.156, "500 K": 0.157, "600 K": 0.157}}, "notes_on_the_results": {"remarks": ["4 of the 6 melts showed Bragg peaks at first, and ended amorphous only when cooled again, faster.", "1 of the 6 melts ended with crystallites or stacked layers, and is left out."]}, "run_times": ["r²SCAN+rVV10 relaxation, perturbation theory and Allen–Feldman sums in our DFT code (99 atoms): 2,843 s on 16 vCPUs (AMD EPYC)."]}